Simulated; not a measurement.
{"formula": "Zn5GaAl6", "space_group": "C2/m", "property": "electric field gradients and quadrupole couplings", "method": {"name": "r²SCAN", "program": "dft", "known_error": "In our tests on 74 crystals, 83 quadrupole couplings of various elements lay typically 10% from the measured ones, and within 25% four times in five, though small ones can be far off."}, "notes": ["The gradients are for atoms at rest. Vzz is the tensor's principal value of largest size. A coupling is the size of eQVzz/h, for the isotope's tabulated quadrupole moment Q (Stone, IAEA, INDC(NDS)-0833, 2021). A site's number counts its element's sites in the structure's order."], "caution": "Some of these results are doubtful; see the notes after them.", "structure": {"cell": {"a": 4.9, "b": 8.483, "c": 9.062, "beta": 100.24}, "sites": [["Zn", "2a", 0, 0, 0], ["Zn", "4g", 0, 0.3341, 0], ["Zn", "4h", 0, 0.1665, 0.5], ["Ga", "2d", 0, 0.5, 0.5], ["Al", "4i", 0.248, 0, 0.7519], ["Al", "8j", 0.2484, 0.1678, 0.2482]], "relaxed_in": "r²SCAN", "starting_structure": "a calculated one from the Alexandria database"}, "values": {"sites": {"Zn1": {"Vzz_1e21_V_per_m2": -2.16, "asymmetry": 0.04, "isotope": "67Zn", "quadrupole_coupling_size_MHz": 6.37, "highest_NQR_line_MHz": 1.91}, "Zn2": {"Vzz_1e21_V_per_m2": -2.14, "asymmetry": 0.03, "isotope": "67Zn", "quadrupole_coupling_size_MHz": 6.33, "highest_NQR_line_MHz": 1.9}, "Zn3": {"Vzz_1e21_V_per_m2": -2.28, "asymmetry": 0.04, "isotope": "67Zn", "quadrupole_coupling_size_MHz": 6.72, "highest_NQR_line_MHz": 2.02}, "Ga": {"Vzz_1e21_V_per_m2": -3.16, "asymmetry": 0.0, "isotope": "69Ga", "quadrupole_coupling_size_MHz": 13.1, "highest_NQR_line_MHz": 6.54}, "Al1": {"Vzz_1e21_V_per_m2": 0.41, "asymmetry": 0.4, "Vzz_axis": "along c", "isotope": "27Al", "quadrupole_coupling_size_MHz": 1.44, "highest_NQR_line_MHz": 0.42}, "Al2": {"Vzz_1e21_V_per_m2": 0.44, "asymmetry": 0.36, "Vzz_axis": "at 26° to its shortest bond (to Zn)", "isotope": "27Al", "quadrupole_coupling_size_MHz": 1.56, "highest_NQR_line_MHz": 0.456}}}, "ground_state": {"method": "r²SCAN", "program": "dft", "energy_above_hull_meV_per_atom": 43, "magnetic_order": "none"}, "notes_on_the_results": {"notes": ["At Al1, a coarser mesh of k-points changes the gradient by 8%.", "At Al2, a coarser mesh of k-points changes the gradient by 7%.", "By Löwdin's projections, Al1's p orbital along the axis of Vzz holds 0.95 electrons, and the two across it 0.76 each on average; Al2's p orbital along the axis of Vzz holds 0.95 electrons, and the two across it 0.77 each on average. These counts move charge from anions to cations, so they compare only between sites with like neighbours, and to about 0.03 electron. In our tests an imbalance of under 0.2 electron followed the gradient poorly.", "At Zn1, Zn2, Zn3 and Ga, a coarser mesh of k-points may change the gradient by up to a quarter, or by 0.04 × 10²¹ V/m² where it is small."]}, "run_times": {"this_property": ["r²SCAN single point with electric field gradients, 2 runs (12 atoms): 10 s (512 k-points) and 17 s (1,183 k-points) on 16 vCPUs (AMD EPYC).", "r²SCAN single point (12 atoms, 512 k-points): 19 s on 16 vCPUs (AMD EPYC).", "Together these used 12 vCPU-minutes."]}}